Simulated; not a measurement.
{"case": "Al in place of Ge at the interface of GeO₂ on Ge(001)", "method": "The results below are calculated by density functional theory, and not measured. Each follows the name of its functional. The learned potential PET-MAD relaxed 279 starting structures. From its lowest and displacements of the best, r²SCAN in our DFT code (PAW, 500 eV, Gaussian smearing of 0.1 eV) relaxed 25 to 0.02 eV/Å on a shifted 3×3 k-mesh, and gave the listed sites' values on 5×5. The slab has a dipole correction. Its two ends are held, at the distance that PET-MAD's relaxation or else the clean cell gave, unless r²SCAN's stress across it was over 0.3 GPa and so reset that. HSE06, also in our DFT code, ran on the whole cell at r²SCAN's structures. Its value is its difference from r²SCAN on 2×2, added to r²SCAN's. Taking that on 2×2 with another shift instead moves the energies and shifts that are given by up to 0.05 eV. For 1 of HSE06's sites our DFT code warned that a state with a gap or unpaired electrons might lie lower, which wasn't pursued. For the lower density, only each region's lowest site, and any undistorted rival of a distorted one, were relaxed again by r²SCAN in a wider cell, with spin where they had it and values on 3×3. The meshes leave a change of under about 0.03 eV between the densities unresolved. A site has spin only where a moment is given. Nothing has spin–orbit coupling.", "check_against_measurements": "This method failed its check against measurements: at Si/SiO₂, r²SCAN missed six segregation energies from silicon's interior by 0.46 eV (root mean square), binding all five donors and acceptors 0.4 to 0.5 eV too weakly, and HSE06 did no better. Four energies that involve the oxide's interior put the dopant 2.5 to 4.6 eV too high there, and five potential steps missed measured changes in the band offset, mostly at unknown densities of dopant, by 1.06 eV, against 0.64 eV for guessing no change. No measurement tested the offsets themselves, which site is lowest, or any interface but SiO₂ on Si and on SiC.", "numerical_checks": "In 13 cases at insulators, r²SCAN single points in VASP came within 0.06 eV of our DFT code's for one segregation energy each and any shift, and a finer k-mesh moved those by up to 0.03 eV. A longer search found one lower site for that energy, of N by 0.18 eV, and a form of Se in Si that only a dense sheet can take.", "limits": "This is one ordered interface at 0 K, with one dopant atom in each cell. It has no steps, dislocations, vacancies, clusters or second phases, which can dominate a real sample, and nothing tests whether so much of the dopant would dissolve.", "interface": "Calculated figures here are r²SCAN's, unless another method is named. The slab has 30 Å of Ge(001), at r²SCAN's lattice constant (a = 5.676 Å), under 17 Å of GeO₂. The oxide is one small network of GeO₄ tetrahedra, of about 3.6 g/cm³ on average, which stands in for the glass but repeats with the cell. The middle of its widest cage is about 2.9 Å from the nearest atom. No bond dangles, and hydrogen closes both outer faces. The cell has four Ge atoms that bond both to O and to the semiconductor, with which they are counted. They lie in one plane, and each has two O neighbours. Two O atoms each bridge two of them. It is from 96 networks that were annealed by switching bonds under a model of springs. Of the denser ones, the learned potential PET-MAD picked and annealed four of low energy, and r²SCAN's energies chose among those. A real interface has many local structures, and this is only one. It was relaxed in r²SCAN with its top free, and its outer atoms at both ends are held from then on. Two dozen coolings of 3 ps with PET-MAD, which began at 700 to 1900 K, all returned to it.", "definitions": "The segregation energy is that of the cell with Al on the lowest site found at the interface, less that with it on the lowest found in one side's interior, both in place of Ge. It is negative where the dopant prefers the interface, which reaches from about 3.6 Å under the boundary to 3.5 Å over it. The boundary is the height at which Ge, below, meets GeO₂. The energies in sites count from that lowest site at the interface. Every cell is neutral and has one dopant, so in an interior too the dopants form a sheet. Its carriers can pass to the other side, 1 to 2 nm away, so that reference isn't a bulk crystal's at a set Fermi level. The shift, or potential step, is the rise that the dopant gives to the bands of GeO₂ against those of Ge, from the electrostatic potential at each side's deep atoms. Al was also tried in place of O or as an interstitial, with DFT only where the potential put that near the lowest. Sites that replace different atoms are compared at the chemical potentials that the crystals Ge and GeO₂ set, which is the oxygen-poor limit, with silica or germania in the quartz form.", "warnings": ["Some of these results are doubtful; see the notes after them."], "dopant_density_in_1e14_per_cm2": 1.55, "segregation_energy_eV": {"from the interior of Ge": {"r2SCAN": -2.78, "HSE06": -2.57}, "from the interior of GeO₂": {"r2SCAN": null, "HSE06": null}}, "potential_step_eV": {"r2SCAN": 1.8, "HSE06": 1.94}, "lowest_site_at_the_interface": {"relaxed_in": "r2SCAN", "place": "the interface", "sort": "in place of Ge", "height_over_the_boundary_A": 2.5, "neighbours": "4 O at 1.73 to 1.81 Å", "replaces_atom": 103}, "partition_energy_eV": {"inside GeO₂ less inside Ge": {"r2SCAN": null, "HSE06": null}}, "at_a_lower_density_in_r2SCAN": {"dopant_density_in_1e14_per_cm2": 0.78, "segregation_energy_eV": {"from the interior of Ge": -2.94, "from the interior of GeO₂": null}, "potential_step_eV": 1.05, "neighbours_at_the_interface": "4 O at 1.74 to 1.78 Å"}, "sites": [{"relaxed_in": "r2SCAN", "place": "the interior of Ge", "sort": "in place of Ge", "height_over_the_boundary_A": -13.3, "neighbours": "4 Ge at 2.44 to 2.45 Å", "replaces_atom": 37, "counts_as_the_interface": false, "energy_eV": {"r2SCAN": 2.78, "HSE06": 2.57}}, {"relaxed_in": "r2SCAN", "place": "the sixth atomic layer of Ge", "sort": "in place of Ge", "height_over_the_boundary_A": -7.6, "neighbours": "4 Ge at 2.45 to 2.46 Å", "replaces_atom": 21, "counts_as_the_interface": false, "energy_eV": {"r2SCAN": 2.73}}, {"relaxed_in": "r2SCAN", "place": "the third atomic layer of Ge", "sort": "in place of Ge", "height_over_the_boundary_A": -3.3, "neighbours": "4 Ge at 2.44 to 2.48 Å", "replaces_atom": 12, "counts_as_the_interface": true, "energy_eV": {"r2SCAN": 2.74}, "potential_step_eV": {"r2SCAN": 0.33}}, {"relaxed_in": "r2SCAN", "place": "the first atomic layer of Ge", "sort": "in place of Ge", "height_over_the_boundary_A": -0.2, "neighbours": "2 O at 1.68 to 1.69 Å and 2 Ge at 2.58 Å", "replaces_atom": 4, "counts_as_the_interface": true, "energy_eV": {"r2SCAN": 0.53}, "potential_step_eV": {"r2SCAN": 0.49}}, {"relaxed_in": "r2SCAN", "place": "the interface", "sort": "in place of Ge", "height_over_the_boundary_A": 2.4, "neighbours": "4 O at 1.73 to 1.79 Å", "replaces_atom": 105, "counts_as_the_interface": true, "energy_eV": {"r2SCAN": 0.03}, "potential_step_eV": {"r2SCAN": 1.79}}, {"relaxed_in": "r2SCAN", "place": "the interface", "sort": "in place of Ge", "height_over_the_boundary_A": 2.4, "neighbours": "4 O at 1.73 to 1.79 Å", "replaces_atom": 114, "counts_as_the_interface": true, "energy_eV": {"r2SCAN": 0.14}, "potential_step_eV": {"r2SCAN": 1.92}}, {"relaxed_in": "r2SCAN", "place": "the interface", "sort": "in place of Ge", "height_over_the_boundary_A": 2.5, "neighbours": "4 O at 1.73 to 1.81 Å", "replaces_atom": 103, "counts_as_the_interface": true, "energy_eV": {"r2SCAN": 0.0, "HSE06": 0.0}, "potential_step_eV": {"r2SCAN": 1.8, "HSE06": 1.94}}, {"relaxed_in": "r2SCAN", "place": "the interface", "sort": "in place of Ge", "height_over_the_boundary_A": 2.6, "neighbours": "4 O at 1.73 to 1.78 Å", "replaces_atom": 106, "counts_as_the_interface": true, "energy_eV": {"r2SCAN": 0.02, "HSE06": 0.0}, "potential_step_eV": {"r2SCAN": 1.98, "HSE06": 2.12}}, {"relaxed_in": "r2SCAN", "place": "the interior of GeO₂", "sort": "in place of Ge", "height_over_the_boundary_A": 6.8, "neighbours": "4 O at 1.73 to 1.75 Å", "replaces_atom": 99, "moment_muB": {"r2SCAN": 0.4}, "counts_as_the_interface": false, "energy_eV": {"r2SCAN": 0.76}, "raises_the_upper_ends_levels_against_the_lowers_by_eV": {"r2SCAN": 2.22}}, {"relaxed_in": "r2SCAN", "place": "the interior of GeO₂", "sort": "in place of Ge", "height_over_the_boundary_A": 7.0, "neighbours": "4 O at 1.73 to 1.76 Å", "replaces_atom": 107, "moment_muB": {"r2SCAN": 0.5}, "counts_as_the_interface": false, "energy_eV": {"r2SCAN": 0.76}, "raises_the_upper_ends_levels_against_the_lowers_by_eV": {"r2SCAN": 2.19}}], "change_in_an_electrons_potential_energy": {"about": "In r²SCAN, with the dopant on that lowest site: the median over the other atoms in slices of 4 Å, against the deep atoms of Ge.", "height_over_the_boundary_A": [-30, -26, -22, -18, -14, -10, -6, -2, 2, 6, 10, 14, 16], "eV": [-0.01, -0.01, 0.0, 0.01, 0.03, 0.06, 0.15, 0.3, 1.53, 1.78, 1.8, 1.8, 1.8]}, "why_null": ["For r²SCAN's segregation energy from GeO₂, HSE06's segregation energy from GeO₂, r²SCAN's partition energy, HSE06's partition energy and the lower density's energy from GeO₂: inside GeO₂ the dopant trades charge with Ge, so that its energy there is largely that of charging the slab, and depends on its depth."], "structures": {"about": "Cartesian positions in Å, both relaxed in r²SCAN. The doped one has the lowest site at the interface, and began from PET-MAD's relaxed structure. Atoms count from 1.", "cell": [[8.0271, 0.0, 0.0], [0.0, 8.0271, 0.0], [0.0, 0.0, 61.9253]], "boundary_z": 37.73, "held_atoms": [81, 82, 83, 84, 85, 86, 87, 88, 89, 90, 91, 92, 93, 94, 95, 96, 104, 108, 113, 118, 119, 120, 121, 123, 129, 133, 139, 144], "clean": ["Ge 3.876 1.667 37.142", "Ge 4.126 6.406 37.097", "Ge 8.001 2.285 37.131", "Ge 0.034 5.613 37.296", "Ge 5.948 2.057 35.851", "Ge 6.129 6.059 35.801", "Ge 1.938 1.941 35.719", "Ge 2.028 5.996 35.889", "Ge 5.991 4.042 34.399", "Ge 6.077 0.048 34.403", "Ge 1.945 7.948 34.366", "Ge 2.034 4.014 34.407", "Ge 4.010 4.025 32.954", "Ge 4.020 8.002 33.017", "Ge 8.015 0.002 32.912", "Ge 0.000 4.018 33.002", "Ge 4.016 1.987 31.580", "Ge 4.012 6.030 31.547", "Ge 0.015 2.031 31.545", "Ge 8.003 6.001 31.542", "Ge 6.019 2.004 30.143", "Ge 6.008 6.009 30.115", "Ge 2.022 2.011 30.133", "Ge 1.997 6.024 30.135", "Ge 6.009 4.001 28.705", "Ge 6.021 8.028 28.713", "Ge 2.003 0.003 28.713", "Ge 2.014 4.017 28.712", "Ge 4.010 4.012 27.280", "Ge 4.012 0.000 27.293", "Ge -0.001 0.002 27.289", "Ge 0.000 4.008 27.296", "Ge 4.009 2.003 25.865", "Ge 4.014 6.023 25.867", "Ge -0.001 2.007 25.868", "Ge -0.001 6.017 25.874", "Ge 6.018 2.006 24.447", "Ge 6.022 6.020 24.448", "Ge 2.004 2.004 24.444", "Ge 2.005 6.019 24.449", "Ge 6.019 4.013 23.027", "Ge 6.021 8.027 23.026", "Ge 2.004 8.024 23.025", "Ge 2.006 4.013 23.026", "Ge 4.013 4.013 21.605", "Ge 4.013 8.025 21.606", "Ge -0.001 8.026 21.603", "Ge -0.001 4.013 21.605", "Ge 4.013 2.006 20.185", "Ge 4.013 6.020 20.183", "Ge -0.001 2.007 20.183", "Ge 8.026 6.019 20.183", "Ge 6.019 2.006 18.763", "Ge 6.019 6.019 18.762", "Ge 2.006 2.006 18.763", "Ge 2.006 6.020 18.762", "Ge 6.019 4.013 17.341", "Ge 6.020 8.027 17.341", "Ge 2.006 8.027 17.341", "Ge 2.006 4.013 17.341", "Ge 4.013 4.013 15.920", "Ge 4.013 8.027 15.920", "Ge -0.001 8.027 15.920", "Ge -0.001 4.013 15.921", "Ge 4.013 2.006 14.499", "Ge 4.013 6.020 14.500", "Ge 0.000 2.006 14.500", "Ge 0.000 6.020 14.500", "Ge 6.020 2.007 13.079", "Ge 6.020 6.020 13.079", "Ge 2.006 2.006 13.079", "Ge 2.006 6.020 13.079", "Ge 6.020 4.013 11.660", "Ge 6.020 8.027 11.660", "Ge 2.006 8.027 11.660", "Ge 2.006 4.013 11.660", "Ge 4.013 4.014 10.243", "Ge 4.013 8.027 10.243", "Ge 0.000 8.027 10.243", "Ge 0.000 4.014 10.243", "Ge 4.014 2.007 8.832", "Ge 4.014 6.020 8.832", "Ge 0.000 2.007 8.832", "Ge 0.000 6.020 8.832", "Ge 6.020 2.007 7.413", "Ge 6.020 6.020 7.413", "Ge 2.007 2.007 7.413", "Ge 2.007 6.020 7.413", "H 6.020 0.818 6.450", "H 6.020 3.196 6.450", "H 6.020 7.209 6.450", "H 6.020 4.831 6.450", "H 2.007 3.196 6.450", "H 2.007 0.818 6.450", "H 2.007 4.831 6.450", "H 2.007 7.209 6.450", "Ge 7.609 3.273 45.441", "Ge 7.651 6.849 49.259", "Ge 2.911 5.991 44.554", "Ge 0.466 4.006 48.285", "Ge 5.401 6.855 42.627", "Ge 3.297 4.952 49.838", "Ge 0.066 1.557 40.269", "Ge 3.054 3.064 53.913", "Ge 3.123 2.683 40.228", "Ge 0.782 6.549 40.362", "Ge 4.555 3.176 44.752", "Ge 0.367 4.806 53.987", "Ge 4.250 2.291 51.121", "Ge 4.688 7.816 49.187", "Ge 3.561 0.571 46.463", "Ge 5.453 1.869 42.007", "Ge 6.067 2.461 53.647", "Ge 3.937 5.746 40.140", "Ge 0.491 1.130 47.338", "Ge 0.096 5.277 43.200", "Ge 1.565 6.677 51.797", "H 2.090 7.804 52.651", "H 7.842 5.519 55.205", "H 6.179 1.213 54.505", "H 2.640 1.928 54.836", "O 0.214 0.012 41.078", "O 2.084 4.485 54.239", "O 0.081 3.915 37.808", "O 5.901 0.467 42.928", "O 3.892 6.291 48.899", "O 3.800 0.832 50.270", "O 2.076 4.175 48.887", "O 4.747 3.518 54.183", "O 7.968 1.583 45.735", "O 0.983 7.268 50.255", "O 1.238 6.215 44.125", "O 2.914 2.523 52.240", "O 0.085 3.632 43.806", "O 3.264 4.327 44.952", "O 0.445 5.264 41.492", "O 4.891 0.520 47.606", "O 5.910 3.576 45.775", "O 7.617 3.261 53.725", "O 7.942 7.558 47.687", "O 6.222 7.536 49.966", "O 5.136 3.178 43.106", "O 3.247 6.970 45.942", "O 0.230 5.807 52.554", "O 3.607 4.218 40.905", "O 7.422 5.123 49.091", "O 5.304 6.522 40.910", "O 7.964 2.341 48.502", "O 3.911 1.587 45.096", "O 7.930 6.376 38.868", "O 4.044 0.023 37.779", "O 3.775 6.534 43.144", "O 2.827 5.510 51.426", "O 2.232 1.192 47.402", "O 4.482 3.691 50.098", "O 4.445 5.407 38.508", "O 6.523 5.891 43.533", "O 0.478 4.294 46.552", "O 6.700 2.394 40.900", "O 3.469 2.679 38.524", "O 1.435 2.569 40.591", "O 7.966 1.238 38.552", "O 2.489 6.723 40.036", "O 4.019 1.459 41.088", "O 5.752 2.023 51.978"], "doped": ["Ge 3.981 1.701 37.053", "Ge 4.151 6.391 37.033", "Ge 7.939 2.196 37.074", "Ge 0.025 5.631 37.246", "Ge 5.974 2.033 35.608", "Ge 6.143 6.068 35.675", "Ge 1.952 1.947 35.666", "Ge 2.034 5.995 35.799", "Ge 6.010 4.062 34.261", "Ge 6.081 0.016 34.234", "Ge 1.979 7.960 34.295", "Ge 2.032 4.006 34.332", "Ge 4.002 4.027 32.840", "Ge 4.014 7.997 32.870", "Ge 8.059 -0.007 32.793", "Ge 0.025 4.019 32.871", "Ge 4.022 1.993 31.456", "Ge 4.008 6.020 31.414", "Ge 0.033 2.024 31.426", "Ge 8.036 6.001 31.412", "Ge 6.032 2.002 30.025", "Ge 6.022 6.008 30.002", "Ge 2.032 2.011 30.003", "Ge 2.010 6.018 29.988", "Ge 6.024 4.001 28.585", "Ge 6.031 8.025 28.592", "Ge 2.015 0.004 28.579", "Ge 2.024 4.010 28.572", "Ge 4.027 4.009 27.153", "Ge 4.026 -0.001 27.164", "Ge 0.006 0.000 27.163", "Ge 0.007 4.006 27.165", "Ge 4.023 2.001 25.732", "Ge 4.025 6.021 25.736", "Ge 0.006 2.004 25.734", "Ge 0.007 6.016 25.742", "Ge 6.028 2.004 24.310", "Ge 6.031 6.019 24.313", "Ge 2.014 2.003 24.313", "Ge 2.015 6.018 24.317", "Ge 6.027 4.012 22.887", "Ge 6.029 8.024 22.886", "Ge 2.013 8.023 22.888", "Ge 2.014 4.012 22.890", "Ge 4.020 4.012 21.464", "Ge 4.020 8.024 21.464", "Ge 0.008 8.025 21.462", "Ge 0.007 4.012 21.464", "Ge 4.019 2.005 20.040", "Ge 4.019 6.018 20.038", "Ge 0.006 2.005 20.038", "Ge 8.033 6.018 20.038", "Ge 6.026 2.005 18.615", "Ge 6.026 6.018 18.614", "Ge 2.013 2.005 18.614", "Ge 2.012 6.018 18.613", "Ge 6.025 4.012 17.190", "Ge 6.025 8.026 17.190", "Ge 2.011 8.026 17.190", "Ge 2.012 4.012 17.189", "Ge 4.018 4.012 15.765", "Ge 4.018 8.026 15.766", "Ge 0.004 8.026 15.766", "Ge 0.004 4.012 15.766", "Ge 4.017 2.005 14.342", "Ge 4.017 6.019 14.342", "Ge 0.003 2.006 14.342", "Ge 0.003 6.019 14.342", "Ge 6.023 2.006 12.919", "Ge 6.023 6.020 12.919", "Ge 2.010 2.006 12.919", "Ge 2.010 6.020 12.919", "Ge 6.022 4.013 11.497", "Ge 6.022 8.026 11.496", "Ge 2.009 8.026 11.496", "Ge 2.009 4.013 11.497", "Ge 4.015 4.013 10.077", "Ge 4.015 8.027 10.076", "Ge 0.001 8.027 10.076", "Ge 0.001 4.013 10.077", "Ge 4.014 2.007 8.662", "Ge 4.014 6.020 8.662", "Ge 0.000 2.007 8.662", "Ge 0.000 6.020 8.662", "Ge 6.020 2.007 7.243", "Ge 6.020 6.020 7.243", "Ge 2.007 2.007 7.243", "Ge 2.007 6.020 7.243", "H 6.020 0.818 6.280", "H 6.020 3.196 6.280", "H 6.020 7.209 6.280", "H 6.020 4.831 6.280", "H 2.007 3.196 6.280", "H 2.007 0.818 6.280", "H 2.007 4.831 6.280", "H 2.007 7.209 6.280", "Ge 7.630 3.294 45.388", "Ge 7.657 6.869 49.232", "Ge 2.943 5.999 44.484", "Ge 0.481 4.028 48.240", "Ge 5.420 6.883 42.546", "Ge 3.297 4.968 49.818", "Al 0.050 1.541 40.123", "Ge 3.054 3.064 53.913", "Ge 3.188 2.652 40.066", "Ge 0.834 6.560 40.318", "Ge 4.571 3.186 44.679", "Ge 0.367 4.806 53.987", "Ge 4.249 2.306 51.116", "Ge 4.690 7.837 49.160", "Ge 3.586 0.581 46.414", "Ge 5.500 1.910 41.908", "Ge 6.067 2.461 53.647", "Ge 3.973 5.731 40.063", "Ge 0.506 1.147 47.295", "Ge 0.145 5.287 43.129", "Ge 1.557 6.683 51.789", "H 2.090 7.804 52.651", "H 7.842 5.519 55.205", "H 6.179 1.213 54.505", "H 2.640 1.928 54.836", "O 0.298 0.021 40.938", "O 2.084 4.485 54.239", "O 0.003 3.898 37.499", "O 5.876 0.492 42.863", "O 3.888 6.312 48.883", "O 3.805 0.856 50.244", "O 2.092 4.194 48.843", "O 4.747 3.518 54.183", "O 7.984 1.603 45.692", "O 0.975 7.284 50.251", "O 1.267 6.237 44.069", "O 2.914 2.523 52.240", "O 0.122 3.651 43.756", "O 3.279 4.336 44.896", "O 0.589 5.239 41.434", "O 4.901 0.531 47.575", "O 5.929 3.600 45.695", "O 7.617 3.261 53.725", "O 7.953 7.579 47.661", "O 6.223 7.551 49.936", "O 5.119 3.194 43.028", "O 3.316 6.982 45.859", "O 0.230 5.807 52.554", "O 3.615 4.196 40.774", "O 7.437 5.142 49.051", "O 5.311 6.543 40.819", "O 7.986 2.361 48.458", "O 3.931 1.603 45.053", "O 7.923 6.278 38.828", "O 4.069 0.033 37.599", "O 3.798 6.493 43.044", "O 2.814 5.514 51.406", "O 2.248 1.179 47.352", "O 4.481 3.709 50.095", "O 4.570 5.442 38.417", "O 6.566 5.904 43.402", "O 0.489 4.316 46.507", "O 6.761 2.395 40.859", "O 3.933 2.722 38.434", "O 1.519 2.441 39.876", "O 7.656 1.180 38.404", "O 2.502 6.630 39.757", "O 4.028 1.470 41.020", "O 5.749 2.031 51.975"]}, "notes_on_the_results": {"warnings": ["In r²SCAN a site at the interface is only 0.02 eV over the interface's lowest and gives a shift of +1.98 eV, so the shift hangs on which is taken.", "The doped cell has a partly filled band. So its step includes the band bending in Ge by any carriers that balance the dopant's charge, and isn't a change in the band offset.", "In r²SCAN the segregation energy from Ge changes by −0.16 eV at the lower density, so the main value isn't a lone dopant's."]}, "run_times": ["r²SCAN relaxation in our DFT code, 10 runs (165 atoms): 364 to 764 s each on 16 vCPUs (AMD EPYC).", "search of the dopant's sites with the learned potential PET-MAD (165 atoms): 818 s on 16 vCPUs (AMD EPYC).", "r²SCAN relaxation in our DFT code, 21 runs (165 to 330 atoms): 408 to 1,672 s each on 32 vCPUs (AMD EPYC, Intel Xeon).", "r²SCAN single point in our DFT code, 17 runs (165 atoms): 69 to 709 s each on 16 vCPUs (AMD EPYC).", "r²SCAN single point in our DFT code, 2 runs (165 atoms): 1,059 to 1,392 s each on 60 vCPUs (Intel Xeon).", "r²SCAN single point in our DFT code, 6 runs (165 to 330 atoms): 216 to 670 s each on 32 vCPUs (AMD EPYC).", "HSE06 single point in our DFT code, 8 runs (165 atoms): 146 to 207 s each on 32 vCPUs (AMD EPYC).", "r²SCAN band edges of a bulk crystal in our DFT code, 2 runs (2 atoms): 4 to 6 s each on 16 vCPUs (AMD EPYC).", "HSE06 band edges of a bulk crystal in our DFT code (2 atoms): 6 s on 16 vCPUs (AMD EPYC)."]}